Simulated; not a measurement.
{"formula": "Tl2ZnPu3O12", "space_group": "P-1", "property": "magnetic ground state among collinear orders", "method": {"name": "r²SCAN+U (U = 1 eV on Pu)", "program": "dft", "known_error": "Our tests don't give its error for the magnetic order of a compound of Np or Pu, and it can choose the wrong order, or give one to a crystal that really has none."}, "notes": ["The moments are spins alone, and a site's is that within a sphere whose radius is about 0.4 of its atom's shortest bond.", "A label such as Pu1 counts that element's sites, in the structure's order.", "The values with spin–orbit coupling rest on a further run, with no atom moved and the spins started along c. All the others leave it out. A small change in an actinide's spin doesn't show that the coupling matters little.", "The moments on plutonium are the spins alone, without the orbital moment, which opposes the spin and is usually as large or larger. The real moments on plutonium, and their order, may be quite different, or they may vanish.", "With spin–orbit coupling a gap in r²SCAN+U is usually too narrow, so it needn't be nearer the real one than the gap without.", "With a U, an order of the f orbitals can distort a crystal far more than it really does."], "caution": "Some of these results are doubtful; see the notes after them.", "structure": {"cell": {"a": 7.301, "b": 7.351, "c": 7.427, "alpha": 64.76, "beta": 64.72, "gamma": 64.99}, "sites": [["Tl", "2i", 0.4935, 0.3584, 0.3014], ["Zn", "1a", 0, 0, 0], ["Pu", "1b", 0, 0, 0.5], ["Pu", "1c", 0, 0.5, 0], ["Pu", "1d", 0.5, 0, 0], ["O", "2i", 0.0556, 0.0618, 0.683], ["O", "2i", 0.0685, 0.66, 0.7061], ["O", "2i", 0.0677, 0.6871, 0.0524], ["O", "2i", 0.2979, 0.9317, 0.3482], ["O", "2i", 0.32, 0.9457, 0.9261], ["O", "2i", 0.3401, 0.319, 0.9388]], "relaxed_in": "r²SCAN+U (U = 1 eV on Pu)", "starting_structure": "a calculated one from the Alexandria database"}, "values": {"magnetic_order": "ferrimagnetic", "kind_of_order_is_decided_in_this_method": false, "net_moment_μB_per_formula_unit": 2.0, "magnetisation_T": 0.075, "site_moments_μB": {"Pu1": -0.99, "Pu3": 1.82, "Pu2": 1.12, "O3": -0.06, "O1": 0.04, "O5": -0.1, "O4": 0.05, "O6": -0.1, "O2": -0.06}, "with_spin_orbit": {"sizes_of_spin_moments_μB": {"Pu": {"from": 0.94, "to": 1.66}}, "net_spin_moment_μB_per_formula_unit": 1.87}, "without_it_on_the_same_k_points": {"sizes_of_spin_moments_μB": {"Pu": {"from": 0.99, "to": 1.82}}, "net_spin_moment_μB_per_formula_unit": 2.0}, "list_of_orders": [{"order": "the ground state's order (spins opposed in none of the Pu2–Pu3 pairs at 3.94 Å, all of the Pu1–Pu3 pairs at 3.94 Å, all of the Pu1–Pu2 pairs at 3.96 Å and none of the Pu2–Pu3 pairs at 6.18 Å)", "energy_meV_per_magnetic_atom": -3.8}, {"order": "spins opposed in all of the Pu2–Pu3 pairs at 3.94 Å, none of the Pu1–Pu3 pairs at 3.94 Å, all of the Pu1–Pu2 pairs at 3.96 Å and all of the Pu2–Pu3 pairs at 6.18 Å", "energy_meV_per_magnetic_atom": -3.3}, {"order": "spins opposed in none of the Pu2–Pu3 pairs at 3.94 Å, all of the Pu1–Pu3 pairs at 3.94 Å, all of the Pu1–Pu2 pairs at 3.96 Å and all of the Pu2–Pu3 pairs at 6.18 Å", "energy_meV_per_magnetic_atom": -3.2}, {"order": "parallel spins", "energy_meV_per_magnetic_atom": 0}]}, "ground_state": {"method": "r²SCAN+U", "program": "dft", "energy_above_hull_meV_per_atom": 222}, "notes_on_the_results": {"notes": ["By their coarse meshes of k-points, the list's energies can be several meV off.", "The crystal's relaxation moved far from the starting structure.", "The crystal's relaxation began in space group R-3m with 18 atoms in the primitive cell, and didn't keep that symmetry.", "The magnetic order is undecided, since the lowest states are too close to rank with confidence. One of them has opposed spins and no net moment, and the values are for another. Spins are opposed in all of the Pu1–Pu3 pairs at 3.94 Å and in all of the Pu1–Pu2 pairs at 3.96 Å.", "This is the lowest state found from 21 collinear starts. The list's distances and energies, per Pu, are from rougher runs with fewer k-points, on the structure relaxed from parallel spins. With the full k-points, and relaxed only where that promised a gain, this state lies 3.3 meV per Pu below parallel spins. Relaxing this order promised next to no gain, so its structure is the one to which the parallel start relaxed. The gap depends on the order: in r²SCAN+U and on the same k-points, another state, with opposed spins and no net moment, has a gap that is 0.06 eV wider. The list leaves out further states, from −2.7 up.", "The electrons with a U may settle in several states, and this is the lowest that a search found in this cell. The orbitals with a U have less symmetry than the starting structure, and the atoms were free to follow."]}}